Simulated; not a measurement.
{"formula": "CaCm2Te4", "space_group": "P2/m", "property": "refractive index and optical absorption", "method": {"name": "r²SCAN+rVV10 by independent particles, moved to HSE06's gap, without excitons, local fields, phonons or spin–orbit coupling", "program": "dft", "known_error": "We have no test on magnets, and in our tests on 54 other crystals with direct gaps over 1.2 eV, it missed the refractive index measured below the gap by 3% on average."}, "notes": ["The onsets share the error of HSE06's gap. We have no test on such magnets, and in our tests on four magnetic dioxides of actinides HSE06 missed the measured gap by 0.3 eV on average.", "The remaining notes are on the crystal's structure and ground state.", "Nearly all the compounds of Cm from which the hull is built are copies of like elements' compounds, so a missing competing phase is likelier than usual.", "Without spin–orbit coupling, a narrow gap in r²SCAN+rVV10 of a compound of Sb, Te, Hg or Tl can be too wide as well as too narrow.", "With spin–orbit coupling a gap in r²SCAN+rVV10 is usually too narrow, so it needn't be nearer the real one than the gap without.", "r²SCAN+rVV10 can choose the wrong magnetic order, or give one to a crystal that really has none."], "caution": "Some of these results are doubtful; see the notes after them.", "values": {"refractive_index_at_long_wavelengths": 2.82, "electronic_permittivity": 7.96, "refractive_index_at_589_nm": 3.52, "refractive_index_at_589_nm_by_polarisation": {"at 32° from c": 3.24, "along b": 3.54, "at 14° from a": 3.77}, "birefringence_at_long_wavelengths": 0.184, "birefringence_at_589_nm": 0.533, "abbe_number": null, "onset_of_direct_absorption_at_1_per_μm_eV": 1.96, "onset_above_band_gap_eV": 0.68, "onset_of_direct_absorption_at_10_per_μm_eV": 2.3, "direct_absorption_at_589_nm_per_μm": 2.0, "efficiency_of_an_ideal_solar_cell_0.5_μm_thick_by_direct_absorption_percent": 15.9}, "structure": {"cell": {"a": 7.623, "b": 4.453, "c": 7.674, "beta": 108.37}, "sites": [["Ca", "1a", 0, 0, 0], ["Cm", "1f", 0, 0.5, 0.5], ["Cm", "1g", 0.5, 0, 0.5], ["Te", "2m", 0.2475, 0, 0.7439], ["Te", "2n", 0.2581, 0.5, 0.2486]], "relaxed_in": "r²SCAN+rVV10", "starting_structure": "a calculated one, made by putting other elements into a structure from the Materials Project or the Crystallography Open Database, with its cell estimated from like compounds, by learned potentials and a fit to DFT's volumes"}, "ground_state": {"method": "r²SCAN+rVV10", "program": "dft", "energy_above_hull_meV_per_atom": 39, "magnetic_order": "antiferromagnetic"}, "notes_on_the_results": {"notes": ["Every transition is moved up by 0.26 eV, which makes the least direct gap 1.29 eV, as in HSE06. That is also its band gap.", "The transition across r²SCAN+rVV10's least direct gap is weak: its Kane energy 2|p|²/m is 0.03 eV, as a mean over polarisations. That is summed over the 2 transitions within about 0.03 eV of the lowest. The first transition at that point whose mean Kane energy is 1 eV or more lies 1.20 eV higher.", "Direct absorption that is under 1 per μm, but can still matter in a thick piece, begins at the least direct gap of 1.29 eV.", "Some polarisation reaches 1 per μm at 1.87 eV, and at 2.15 eV all of them do, a spread of 0.28 eV. The first polarisation lies at 11° from c and the last at 44° from a, 76° apart.", "Up to 8 eV, the mean ε₂, smoothed by 0.1 eV, has peaks of 9.1 at 3.2 eV and 9.8 at 5.7 eV.", "Light of 589 nm lies above the direct gap, so the index there is the real part of a complex one, which we haven't tested and which can change fast with the wavelength. The mean index rises by 0.5434 from 656 to 486 nm, for an Abbe number of 4.7, which doesn't count, since the crystal absorbs at or near those wavelengths.", "Sunlight (AM1.5G) offers 36.2 mA/cm² above the band gap of 1.29 eV, of which a film 500 nm thick on a mirror, with no reflection at its front, absorbs 17.7. With only the radiative loss of a perfect absorber with that gap, a film's efficiency would be 15.9%.", "In a magnet one shift for all transitions is crude, and those within an ion's own shell, which colour many such crystals, are missing. Its magnetic order, with its orbitals, has less symmetry than the given structure, and so adds to any difference between polarisations. Domains, or warmth, would average that part out. If p, d or f levels of Cm and Te form a band edge, spin–orbit coupling mixes them, which can brighten a weak or forbidden transition, though not one that parity forbids, and can shrink the spread between polarisations. r²SCAN+rVV10 misplaces the f levels of Cm, so the transitions from or to them are unreliable.", "Spin–orbit coupling, which is left out, narrows the band gap by an estimated 0.31 eV, and may move the onsets by as much. The absorption at 589 nm could then be much stronger. A solar cell's efficiency could be far from this one."]}, "run_times": {"this_property": ["HSE06 single point with band energies (14 atoms, 3×3×3 k-mesh, bands at 6 k-points, spin-polarised): 16 min on 16 vCPUs (Intel Xeon).", "PBEsol+U single point (14 atoms, 6 k-points, spin-polarised): 41 s on 4 vCPUs (Intel Xeon).", "HSE06 single point (14 atoms, 3×3×3 k-mesh, spin-polarised): 6.1 min on 16 vCPUs (AMD EPYC).", "r²SCAN+rVV10 single point with independent-particle optics, 2 runs (14 atoms, 105 k-points, spin-polarised): 6.8 min (1 k-point for the optics, 82 empty bands) and 32 min (143 empty bands, k·p interpolation between the k-points) on 16 vCPUs (Intel Xeon).", "Together these used 16 vCPU-hours."]}}